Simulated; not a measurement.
{"formula": "CaSc2Te4", "space_group": "P2/m", "property": "refractive index and optical absorption", "method": {"name": "r²SCAN+rVV10 by independent particles, moved to HSE06's gap, without excitons, local fields, phonons or spin–orbit coupling", "program": "dft", "known_error": "In our tests on 54 crystals with direct gaps over 1.2 eV, it missed the refractive index measured below the gap by 3% on average, while Abbe numbers were about a quarter too high, and absorption near the edge was often only half the measured."}, "notes": ["If p, d or f levels of Te form a band edge, spin–orbit coupling mixes them, which can brighten a weak or forbidden transition, though not one that parity forbids, and can shrink the spread between polarisations.", "The remaining notes are on the crystal's structure and ground state.", "The ground state's two gaps alone don't show whether spin–orbit coupling has inverted the bands.", "With spin–orbit coupling a gap in r²SCAN+rVV10 is usually too narrow, unless the bands are inverted, so it needn't be nearer the real one than the gap without."], "caution": "Some of these results are doubtful; see the notes after them.", "values": {"refractive_index_at_long_wavelengths": 2.95, "electronic_permittivity": 8.7, "refractive_index_at_589_nm": 3.85, "refractive_index_at_589_nm_by_polarisation": {"nearly perpendicular to the ab plane": 3.3, "along b": 3.94, "at 6° from a": 4.28}, "birefringence_at_long_wavelengths": 0.296, "birefringence_at_589_nm": 0.984, "abbe_number": null, "onset_of_direct_absorption_at_1_per_μm_eV": 1.78, "onset_above_band_gap_eV": 0.93, "onset_of_direct_absorption_at_10_per_μm_eV": 2.09, "direct_absorption_at_589_nm_per_μm": 11, "efficiency_of_an_ideal_solar_cell_0.5_μm_thick_by_direct_absorption_percent": 12.4}, "structure": {"cell": {"a": 7.175, "b": 4.211, "c": 7.577, "beta": 107.71}, "sites": [["Ca", "1a", 0, 0, 0], ["Sc", "1f", 0, 0.5, 0.5], ["Sc", "1g", 0.5, 0, 0.5], ["Te", "2m", 0.2457, 0, 0.7289], ["Te", "2n", 0.2647, 0.5, 0.2661]], "relaxed_in": "r²SCAN+rVV10", "starting_structure": "a calculated one, made by putting other elements into a structure from the Materials Project or the Crystallography Open Database and relaxing it with the learned potential PET-OMat"}, "ground_state": {"method": "r²SCAN+rVV10", "program": "dft", "energy_above_hull_meV_per_atom": 19, "magnetic_order": "none"}, "notes_on_the_results": {"notes": ["Every transition is moved up by 0.41 eV, which makes the least direct gap 0.85 eV, as in HSE06. That is also its band gap.", "The transition across r²SCAN+rVV10's least direct gap, at Γ, is weak: its Kane energy 2|p|²/m is 0.03 eV, as a mean over polarisations. The first transition at that point whose mean Kane energy is 1 eV or more lies 0.91 eV higher.", "Direct absorption that is under 1 per μm, but can still matter in a thick piece, begins at the least direct gap of 0.85 eV.", "Some polarisation reaches 1 per μm at 1.74 eV, and at 2.13 eV all of them do, a spread of 0.38 eV. The first polarisation lies along b and the last nearly perpendicular to the ab plane, 90° apart.", "Up to 8 eV, the mean ε₂, smoothed, has peaks of 11 at 2.7 eV, 9.0 at 4.2 eV and 6.8 at 7.6 eV.", "Light of 589 nm lies above the direct gap, so the index there is the real part of a complex one, which we haven't tested and which can change fast with the wavelength. The mean index rises by 0.0394 from 656 to 486 nm, for an Abbe number of 72.4, which doesn't count, since the crystal absorbs at or near those wavelengths.", "Sunlight (AM1.5G) offers 52.3 mA/cm² above the band gap of 0.85 eV, of which a film 500 nm thick on a mirror, with no reflection at its front, absorbs 24.6. With only the radiative loss of a perfect absorber with that gap, a film's efficiency would be 12.4%.", "Spin–orbit coupling, which is left out, narrows the least direct gap by 0.31 eV, and may move the onsets by as much. A solar cell's efficiency could be far from this one.", "The onsets share the error of HSE06's gap. In our tests on 27 semiconductors to which it gave under 1 eV, HSE06 missed the measured gap by 0.2 eV on average.", "The remaining notes are on the crystal's structure and ground state.", "In r²SCAN+rVV10, a gap as narrow as this crystal's is often half the real one, or less."]}, "run_times": {"this_property": ["HSE06 single point with band energies (7 atoms, 80 k-points, bands at 3 k-points): 25 s on 16 vCPUs (AMD EPYC).", "r²SCAN+rVV10 single point with independent-particle optics, 2 runs (7 atoms, 144 k-points): 23 s (1 k-point for the optics, 25 empty bands) and 15 min (54 empty bands) on 4 vCPUs (AMD EPYC).", "Together these used 69 vCPU-minutes."]}}